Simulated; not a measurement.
{"step": "Hf(NH2)F* → Hf(NH)F* + H*", "face": "HfN(100)", "about": "Part of a network of reactions for the thermal atomic layer deposition of HfN on itself. The slab was cut from the crystal at rev-vdW-DF2's lattice (a = 4.529 Å), and is 6.9 Å thick, with its lowest 50% of atoms held and Hf and N outermost. In rev-vdW-DF2 it had the lowest surface energy of 6 endings with the film's own formula, of 6 low-index faces that aren't polar, each in its smallest cell. In rev-vdW-DF2's tests of this slab with Cl, CO and an adatom, a finer k-mesh than the energies' moved an energy of adsorption by up to 0.02 eV (1.1%), a wider cell (where the site was the same) by 0.01 eV (0.6%), and more held layers by 0.07 eV (3.0%), where the percentages are of those energies' mean size. Its low work function can bring the program's warning of density in the vacuum, but 7.5 Å more vacuum moved the energies of NH₃, NH₂ and Br by at most 0.001 eV (0.1% of their binding). Vibrations are taken on a rigid slab, so by the reduced mass the stretch of a bond to one of its N, other than H's, can be a quarter or more too low.", "method": "Plane-wave PAW DFT in our DFT code. rev-vdW-DF2 made the structures and vibrations, from starts that learned potentials proposed, and r²SCAN+rVV10, optB88-vdW and RPBE are single points on those structures. optB88-vdW is close kin to rev-vdW-DF2, so their agreement shows little, and RPBE has no dispersion, so it binds large fragments too weakly. A star marks what is adsorbed. Each fragment is alone in its cell on a clean face, where a film that grows is crowded and rough. Energies are electronic, with no zero-point energy unless they say so. The slab is Hf40N40, with its lowest 40 atoms held, in a cell of 1.03 nm² by 25 Å, with a dipole correction. Its k-mesh is 2×2 shifted for structures and 3×3 for energies, which are extrapolated from a Gaussian smearing of 0.2 eV. Each energy had a search for lower electronic states. rev-vdW-DF2's also tested for a magnet, and the other methods have spin only where it found one. Wavenumbers are with the slab held still, so by the reduced mass the stretch of a bond to one of its atoms is too low, by up to about half where that atom is much the lighter. Reactants and products are each at their lowest found, and apart, from runs that aren't among those timed here. Atoms count as bonded within 1.22 times the sum of their covalent radii plus 0.1 Å, and hollows of different stacking aren't told apart.", "search": "The learned potential PET-MAD began 18 scans and 40 guesses with the bonds half made, and refined the lowest, which it also tried at 24 other places. Another learned potential climbed from 32 copies of the lowest tops. DFT tried 2 of the lowest paths, and a lower one may exist. Moves between sites and conformers are taken to be faster than the step. One calculator jumped between all these structures, which is the likely cause of any warning on its trajectory's energy.", "known_errors": ["Against 15 barriers of small molecules on Ru, Rh, Ir and NiAl, derived from measurements (three are those of functionals that match molecular beams, one of them RPBE), the mean absolute error was 0.41 eV (46% of the mean size) in rev-vdW-DF2, 0.50 (55%) in r²SCAN+rVV10, 0.35 (39%) in optB88-vdW and 0.16 (18%) in RPBE. On average rev-vdW-DF2 put the 7 from the gas 0.56 eV (77%) too low, the 5 splittings on the surface 0.29 eV (31%) too low and the 3 recombinations 0.28 eV (22%) too high. In rev-vdW-DF2, 29 differences between them of over 0.2 eV (0.87 on average) were 58% off, and 86% had the right sign. So rev-vdW-DF2 missed our pass mark (0.2 eV and 25%, with differences under 50% off and 85% right in sign). RPBE met it. Trends between faces are barely tested. No measured case had a halogen, a precursor or a large ligand, or was on Mo or a silicide.", "In all 26 whole reactions that were checked against tabulated enthalpies (of metal halides, carbonyls and RuO₄), all four methods put the way from the gaseous precursor to the film too far uphill, by a mean 1.6 to 1.9 eV a molecule (47% to 57% of the mean size). Their spread doesn't show this error, and how it's shared among the steps is unknown.", "A random 162 steps were searched again on PET-MAD alone, about three times as hard and from another seed. In rev-vdW-DF2 its top was over 0.1 eV lower (about 14% of a typical barrier) in 24, and that much higher in 11. Only 10 of the lower ones were converged saddles that lead to the products, and those were at most 0.5 eV lower.", "As a test of the program alone, VASP made r²SCAN+rVV10 single points on the same structures for 1099 steps of smaller fragments without spin. Its barriers differed from our DFT code's by a mean 0.004 eV (0.6% of their mean size), and by at most 0.03."], "outcome": "The top is a saddle that was converged on DFT's forces, with a negative curvature along its mode. DFT relaxations from its two sides gave the structures before and after it. Those could stop at 0.05 eV/Å, so either may be a shelf and no true minimum.", "top_above_the_reactants_eV": {"rev-vdW-DF2": 0.85, "r²SCAN+rVV10": 0.87, "optB88-vdW": 0.88, "RPBE": 0.89, "range": "0.04 eV, 5% of their mean size (0.03 eV without RPBE)"}, "reaction_energy_eV": {"rev-vdW-DF2": -0.28, "r²SCAN+rVV10": -0.53, "optB88-vdW": -0.43, "RPBE": -0.4, "range": "0.25 eV, 61% of their mean size (0.25 eV without RPBE)", "signs": "agree"}, "rates": {"about": "By transition-state theory, at kT/h over the highest in free energy of the top and the two sides, with no tunnelling, diffusion or count of equivalent paths. Where two fragments meet, a constant is per site, and is to be multiplied by both coverages. The adsorbate's atoms vibrate harmonically on a rigid slab, with imaginary modes and those under 50 cm⁻¹ raised to that, which understates the entropy of what is loosely bound.", "°C": [200, 300, 400], "forward": {"rev-vdW-DF2_zero_point_change_to_the_top_eV": -0.16, "rev-vdW-DF2_prefactor_over_the_top_at_300_°C_per_s": "5.2e+12", "log10_rate_constant_per_s": {"rev-vdW-DF2": [5.2, 6.6, 7.5], "r²SCAN+rVV10": [5.0, 6.4, 7.4], "optB88-vdW": [4.9, 6.3, 7.3], "RPBE": [4.9, 6.3, 7.3], "range": [0.3, 0.3, 0.2], "range_without_RPBE": [0.3, 0.3, 0.2]}}, "backward": {"rev-vdW-DF2_zero_point_change_to_the_top_eV": 0.01, "rev-vdW-DF2_prefactor_over_the_top_at_300_°C_per_s": "5.1e+12", "log10_rate_constant_per_s": {"rev-vdW-DF2": [0.5, 2.7, 4.2], "r²SCAN+rVV10": [-2.3, 0.3, 2.2], "optB88-vdW": [-1.4, 1.1, 2.8], "RPBE": [-1.2, 1.3, 3.0], "range": [2.8, 2.4, 2.0], "range_without_RPBE": [2.8, 2.4, 2.0]}}}, "in_rev-vdW-DF2": {"apart": {"Hf(NH2)F*": "Hf to 4 Hf and 1 N; F to 1 Hf; N to 1 Hf", "Hf(NH)F*": "Hf to 4 Hf and 1 N; F to 1 Hf; N to 1 Hf", "H*": "H to 1 Hf"}, "along_the_path": {"before": {"eV_against_the_top_on_the_structures_mesh": -0.84, "parting_N3–H5_Å": 1.03, "bonded": "Hf to 4 Hf and 1 N; F to 1 Hf; N to 1 Hf"}, "top": {"eV_against_the_top_on_the_structures_mesh": 0.0, "parting_N3–H5_Å": 1.43, "bonded": "Hf to 4 Hf and 1 N; F to 1 Hf; N to 1 Hf"}, "after": {"eV_against_the_top_on_the_structures_mesh": -1.58, "parting_N3–H5_Å": 2.87, "bonded": "Hf to 4 Hf and 1 N; F to 1 Hf; N to 1 Hf; H to 1 Hf"}}, "at_the_top": {"bonds_to_the_slab_Å": {"Hf1–N(s)": [2.07], "Hf1–Hf(s)": [3.13, 3.15, 3.15, 3.15], "F2–Hf(s)": [2.27], "N3–Hf(s)": [2.33]}, "own_bonds_Å": {"Hf1–F2": 2.08, "Hf1–N3": 2.0, "N3–H4": 1.02, "Hf1–H5": 1.94}, "bader_charge_e": -0.43, "bader_charges_e": {"Hf1": 1.44, "F2": -0.8, "N3": -1.32, "H4": 0.36, "H5": -0.11}, "work_function_eV": {"clean": 2.87, "with_it": 2.91}, "d_band_centre_of_the_bonded_atoms_when_clean_eV": 1.44, "largest_move_of_a_slab_atom_Å": 0.16, "wavenumbers_cm-1": "1323i 74 92 142 161 186 233 299 436 570 626 687 818 1561 3436", "structure_Å": "Hf1 0.00 0.00 2.04; F2 -0.94 -1.85 2.19; N3 1.13 1.64 2.27; H4 1.75 2.23 2.84; H5 1.88 0.47 1.99; Hf(s) -1.03 -2.07 -0.07; Hf(s) 1.07 2.14 0.00; Hf(s) -2.06 1.09 -0.07; Hf(s) 2.12 -1.00 -0.05; N(s) 0.03 0.03 -0.03"}}, "run_times": ["a search for a fragment's poses with the learned potential PET-MAD (85 atoms): 455 s on 16 vCPUs (Intel Xeon).", "a search for a step's saddles with the learned potential PET-MAD (85 atoms): 1,352 s on 16 vCPUs (Intel Xeon).", "rev-vdW-DF2 search for a saddle and its ends in our DFT code, with the learned potential PET-MAD choosing the steps (85 atoms): 1,364 s on 16 vCPUs (Intel Xeon).", "rev-vdW-DF2 relaxation of a slab in our DFT code (80 atoms): 41 s on 16 vCPUs (AMD EPYC).", "rev-vdW-DF2 single point on a slab in our DFT code, with a search for lower electronic states, 3 runs (80 to 85 atoms): 50 to 641 s each on 16 vCPUs (AMD EPYC, Intel Xeon).", "r²SCAN+rVV10 single point on a slab in our DFT code, with a search for lower electronic states, 2 runs (80 to 85 atoms): 185 to 193 s each on 16 vCPUs (AMD EPYC).", "optB88-vdW single point on a slab in our DFT code, with a search for lower electronic states, 2 runs (80 to 85 atoms): 68 to 136 s each on 16 vCPUs (AMD EPYC, Intel Xeon).", "RPBE single point on a slab in our DFT code, with a search for lower electronic states, 2 runs (80 to 85 atoms): 60 to 70 s each on 16 vCPUs (AMD EPYC).", "searches for saddles and their ends with a learned potential, and not DFT (85 atoms): 13 s on one shared H100.", "rev-vdW-DF2 force constants of an adsorbate by finite differences in our DFT code (85 atoms): 877 s on 16 vCPUs (Intel Xeon)."]}